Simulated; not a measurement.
{"formula": "Rb2PtBrCl3", "space_group": "Amm2", "property": "relaxed structure and formation energy", "method": {"name": "r²SCAN+rVV10", "program": "dft"}, "notes": ["A learned potential took the relaxation's first steps, and DFT finished it. No distortion of lower symmetry was looked for, except any that an order of spins or orbitals brings, so the crystal may be unstable against one.", "The values with spin–orbit coupling rest on a further run, with no atom moved. All the others leave it out.", "The hull is built from a list of measured and predicted phases of these elements, in the same method. Most of those were relaxed by a learned potential and then loosely by DFT, which in a few left the potential's cell as it was.", "In our tests the cohesive energies of 22 transition metals missed by 0.4 eV per atom on average, and a compound carries its elements' errors in proportion.", "A label such as Cl1 counts that element's sites, in the structure's order.", "The formation energy is relative to bcc Rb, fcc Pt, solid Br₂ and Cl₂ molecules.", "Our list of phases has no other structure of this formula, so none was compared.", "In our tests on compounds of Rh, Ir, Pd, Pt or Au with oxygen or a halogen, the gap in r²SCAN+rVV10 was typically 30 to 50% narrower than HSE06's, which may itself be too wide.", "With spin–orbit coupling a gap in r²SCAN+rVV10 is usually too narrow, so it needn't be nearer the real one than the gap without."], "values": {"formation_energy_eV_per_atom": -1.538, "energy_above_hull_meV_per_atom": 35, "cohesive_energy_eV_per_atom": 3.42, "band_gap_eV": 2.06, "gap_is_direct": true, "least_direct_gap_eV": 2.06, "density_g_per_cm3": 4.07, "volume_Å3_per_atom": 32.15, "magnetic_order": "none", "formation_energy_with_spin_orbit_eV_per_atom": -1.529, "band_gap_with_spin_orbit_eV": 1.81, "least_direct_gap_with_spin_orbit_eV": 1.81, "dimensions_of_bonding": 3, "is_polar": true, "nearest_neighbours_Å": {"Pt–Cl": 2.31, "Pt–Br": 2.44, "Rb–Cl": 3.31}, "neighbours": {"Rb": "6 Cl (4 at 3.31 and 2 at 3.33 Å) and 2 Br at 3.48 Å [distorted RbCl₆Br₂ cube]", "Pt": "3 Cl (2 at 2.31 and 1 at 2.33 Å) and 1 Br at 2.44 Å [PtCl₃Br square]", "Br": "1 Pt at 2.44 Å and 4 Rb at 3.48 Å", "Cl1": "1 Pt at 2.33 Å and 4 Rb at 3.33 Å", "Cl2": "1 Pt at 2.31 Å and 4 Rb at 3.31 Å"}, "lowest_mixture_of_other_formulas": [{"formula": "Rb2PtCl6", "space_group": "Fm-3m", "share_of_atoms": 0.429, "formation_energy_eV_per_atom": -1.555, "structure_is_from": "the Materials Project"}, {"formula": "RbCl", "space_group": "Pm-3m", "share_of_atoms": 0.286, "formation_energy_eV_per_atom": -2.282, "structure_is_from": "the Materials Project"}, {"formula": "Rb2PtBr6", "space_group": "Fm-3m", "share_of_atoms": 0.214, "formation_energy_eV_per_atom": -1.187, "structure_is_by_analogy": true}, {"formula": "Pt", "share_of_atoms": 0.071}], "energy_above_that_mixture_meV_per_atom": 35}, "structure": {"cell": {"a": 4.365, "b": 10.426, "c": 9.891}, "sites": [["Rb", "4d", 0, 0.2402, 0], ["Pt", "2b", 0.5, 0, 0.2517], ["Br", "2b", 0.5, 0, 0.4984], ["Cl", "2b", 0.5, 0, 0.0161], ["Cl", "4e", 0.5, 0.222, 0.2509]], "relaxed_in": "r²SCAN+rVV10", "before_relaxation": {"source": "a calculated one, made by putting other elements into a structure from the Materials Project or the Crystallography Open Database and relaxing it with the learned potential PET-OMat", "space_group": "Amm2", "cell": {"a": 4.58, "b": 10.652, "c": 10.265}, "sites": [["Rb", "4d", 0, 0.2408, 0], ["Pt", "2b", 0.5, 0, 0.2499], ["Br", "2b", 0.5, 0, 0.4891], ["Cl", "2b", 0.5, 0, 0.0223], ["Cl", "4e", 0.5, 0.2182, 0.2498]]}}, "notes_on_the_results": {"notes": ["The RbCl in the mixture lies 5 meV per atom below its usual form, which is in space group Fm-3m (COD 9009736).", "No moments survive from a start with parallel spins.", "The band gap is direct, at the zone-boundary point k = (0, 1, 0). Here k is in the reciprocal axes of the conventional cell."], "on_the_method": {"known_error": "On compounds with a large volume per atom in our tests, it missed measured formation enthalpies by 0.06 eV per atom and volumes by 1.7% on average. Its competing phases and elements may have used any of our builds. Put on one zero, their energies agreed within 0.13 meV per atom in nine of ten, but about one magnetic run in fifty ended in another state."}}, "run_times": {"relaxation_and_ground_state": ["r²SCAN+rVV10 single point, 3 runs (7 atoms): from 9 s (24 k-points) to 24 s (168 k-points) on 4 vCPUs (Intel Xeon), summing to 54 s.", "r²SCAN+rVV10 relaxation (7 atoms, 48 k-points, 6 steps): 24 s on 4 vCPUs (Intel Xeon).", "r²SCAN+rVV10 single point with band energies, 2 runs (7 atoms, 48 k-points): 13 s (bands at 10 k-points) and 23 s (bands at 68 k-points) on 4 vCPUs (Intel Xeon).", "r²SCAN+rVV10+SOC single point with band energies, 2 runs (7 atoms, 24 k-points): 8 s (with a search for the band edges over many further k-points) and 9 s (bands at 11 k-points) on 16 vCPUs (Intel Xeon).", "Together these used 12 vCPU-minutes."]}}